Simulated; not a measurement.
{"formula": "Sc2CBr2", "space_group": "P-3m1", "property": "refractive index and optical absorption", "method": {"name": "r²SCAN+rVV10 by independent particles, moved to HSE06's gap, without excitons, local fields, phonons or spin–orbit coupling", "program": "dft", "known_error": "In our tests on 54 crystals with direct gaps over 1.2 eV, it missed the refractive index measured below the gap by 3% on average, while Abbe numbers were about a quarter too high, and absorption near the edge was often only half the measured."}, "notes": ["Local fields would lower the index and the absorption most for light polarised perpendicular to its layers. In our tests on four layered semiconductors, that index less the one within the layers was 0.2 to 0.6 too high, so a large birefringence may be half the real one, and a small one many times too small or of the wrong sign.", "The onsets share the error of HSE06's gap. In our tests on 150 semiconductors to which it gave 1 to 4 eV, HSE06 missed the measured gap by 0.3 eV on average, and was up to about 1 eV too narrow in ionic ones."], "caution": "Some of these results are doubtful; see the notes after them.", "values": {"refractive_index_at_long_wavelengths": 2.67, "electronic_permittivity": 7.11, "refractive_index_at_589_nm": 3.52, "refractive_index_at_589_nm_by_polarisation": {"across c": 3.88, "along c": 2.78}, "birefringence_at_long_wavelengths": 0.26, "birefringence_at_589_nm": 1.102, "abbe_number": null, "onset_of_direct_absorption_at_1_per_μm_eV": 2.01, "onset_above_band_gap_eV": 0.53, "onset_of_direct_absorption_at_10_per_μm_eV": 2.04, "direct_absorption_at_589_nm_per_μm": 20, "efficiency_of_an_ideal_solar_cell_0.5_μm_thick_by_direct_absorption_percent": 15.4}, "structure": {"cell": {"a": 3.504, "c": 9.359}, "sites": [["Sc", "2d", "1/3", "2/3", 0.1294], ["C", "1a", 0, 0, 0], ["Br", "2d", "1/3", "2/3", 0.6756]], "relaxed_in": "r²SCAN+rVV10", "starting_structure": "a calculated one from the Open Quantum Materials Database"}, "ground_state": {"method": "r²SCAN+rVV10", "program": "dft", "energy_above_hull_meV_per_atom": 0, "magnetic_order": "none"}, "notes_on_the_results": {"notes": ["Every transition is moved up by 0.58 eV, which makes the least direct gap 2.01 eV, as in HSE06. The band gap in HSE06 is 1.49 eV, and without phonons nothing is absorbed between the two.", "The transition across r²SCAN+rVV10's least direct gap, at M, is allowed: its Kane energy 2|p|²/m is 1.22 eV, as a mean over polarisations (1.8 across c and 0.00 along c).", "Some polarisation reaches 1 per μm at 2.01 eV, and at 2.27 eV all of them do, a spread of 0.26 eV. By axis, it is first reached at 2.01 eV across c and 2.27 eV along c.", "Up to 9 eV, the mean ε₂, smoothed by 0.1 eV, has peaks of 5.6 at 2.3 eV, 5.7 at 3.2 eV, 8.6 at 5.5 eV and 6.4 at 7.3 eV.", "Light of 589 nm lies above the direct gap, so the index there is the real part of a complex one, which we haven't tested and which can change fast with the wavelength. The mean index doesn't rise from 656 nm to 486, where it is 3.25 and 2.80, so it has no Abbe number.", "Sunlight (AM1.5G) offers 29.4 mA/cm² above the band gap of 1.49 eV, of which a film 500 nm thick on a mirror, with no reflection at its front, absorbs 14.3 by direct transitions. With only the radiative loss of a perfect absorber with that gap, a film's efficiency would be 15.4%. With so indirect a gap a real film also absorbs with a phonon's help, as silicon does, and could be far more efficient.", "Spin–orbit coupling, which is left out, narrows the band gap by 0.07 eV, and may move the onsets by as much.", "The remaining notes are on the crystal's structure and ground state.", "At its size, the gap in r²SCAN+rVV10 is typically 20 to 40% too narrow, by our tests, and can be under half the real one."]}, "run_times": {"this_property": ["HSE06 single point with band energies (5 atoms, 144 k-points, bands at 3 k-points): 10 s on 16 vCPUs (AMD EPYC).", "r²SCAN+rVV10 single point with independent-particle optics (5 atoms, 400 k-points, 50 bands, k·p interpolation between the k-points): 22 s on 4 vCPUs (Intel Xeon).", "r²SCAN+rVV10 single point with independent-particle optics (5 atoms, 400 k-points, 1 k-point for the optics, 18 empty bands): 8 s on 4 vCPUs (Intel Xeon).", "Together these used 4.7 vCPU-minutes."]}}